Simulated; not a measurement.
{"formula": "Th2Co17", "space_group": "R-3m", "property": "magnetic moments under pressure", "method": {"name": "r²SCAN, from cells of slightly less and more volume with the shape and atoms relaxed, at 0 K", "program": "dft", "known_error": "In our tests of r²SCAN on three strongly magnetic metals, the net moment's fall with pressure was within 12% of the measured one in two of them, but three times too small in YFe₂, and in 29 crystals whose d ln m/d ln V was 1 or more, another meta-GGA found no magnetic order in half, and typically differed by a factor of two in the rest."}, "notes": ["The values leave out spin–orbit coupling.", "The remaining notes are on the crystal's structure and ground state.", "r²SCAN can give a metal moments that are too large, or that the real one lacks, and can choose the wrong order."], "caution": "Some of these results are doubtful; see the notes after them.", "values": {"log_moment_slope_with_log_volume": 0.79, "hydrostatic_bulk_modulus_GPa": 160}, "structure": {"cell": {"a": 8.338, "c": 12.183}, "sites": [["Th", "6c", 0, 0, 0.3431], ["Co", "6c", 0, 0, 0.095], ["Co", "9d", 0.5, 0, 0.5], ["Co", "18f", 0.2813, 0, 0], ["Co", "18h", 0.1648, 0.8352, 0.1787]], "relaxed_in": "r²SCAN", "starting_structure": "a calculated one from the Materials Project"}, "ground_state": {"method": "r²SCAN", "program": "dft", "energy_above_hull_meV_per_atom": 0, "magnetic_order": "ferromagnetic"}, "notes_on_the_results": {"notes": ["With 2% less and more volume (steps of 0.02 in ln V), and the shape and atoms relaxed, in the same magnetic order, the pressure changes by +3.39 and −3.03 GPa, which is a bulk modulus of 160 GPa. Each 1% of volume changes a by 0.32% and c by 0.36%.", "The integral of the spin density's size, which is 1.85 μB per atom, changes by −1.60% when squeezed and by +1.56% when stretched, so d ln m/d ln V is 0.79. The net moment changes by −0.393 and +0.404 μB per formula unit.", "Its elastic constants didn't settle whether the structure is mechanically stable, and these results are for it with its symmetry kept."]}, "run_times": {"this_property": ["r²SCAN relaxation in a fixed cell, 5 runs (19 atoms, 400 k-points, spin-polarised): from 1.7 min (3 steps) to 2.6 min (4 steps) on 16 vCPUs, summing to 11 min."]}}